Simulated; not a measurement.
{"formula": "La5Al9", "space_group": "R-3m", "property": "relaxed structure and formation energy", "method": {"name": "r²SCAN", "program": "dft", "known_error": "On alloys and other crystals with few anions or none in our tests, it missed measured formation enthalpies by 0.05 eV per atom and volumes by 1.5% on average. Its competing phases and elements may have used any of our builds. Put on one zero, their energies agreed within 0.13 meV per atom in nine of ten, but about one magnetic run in fifty ended in another state."}, "notes": ["A learned potential took the relaxation's first steps, and DFT finished it. No distortion of lower symmetry was looked for, except any that an order of spins or orbitals brings, so the crystal may be unstable against one.", "The hull is built from a list of measured and predicted phases of these elements, in the same method. Most of those were relaxed by a learned potential and then loosely by DFT, which in a few left the potential's cell as it was.", "The states at the Fermi level are averaged over about 0.1 eV.", "A label such as La1 counts that element's sites, in the structure's order.", "The formation energy is relative to double hcp La and fcc Al.", "Our list of phases has no other structure of this formula, so none was compared."], "caution": "Some of these results are doubtful; see the notes after them.", "values": {"formation_energy_eV_per_atom": -0.513, "energy_above_hull_meV_per_atom": 18, "cohesive_energy_eV_per_atom": 4.23, "band_gap_eV": 0.0, "states_at_fermi_level_per_eV_per_atom": 0.67, "unenhanced_sommerfeld_coefficient_mJ_per_K2_per_mol_of_atoms": 1.58, "density_g_per_cm3": 4.71, "volume_Å3_per_atom": 23.61, "magnetic_order": "ferromagnetic", "kind_of_order_is_decided_in_this_method": false, "net_moment_μB_per_formula_unit": 0.64, "dimensions_of_bonding": 3, "is_polar": false, "nearest_neighbours_Å": {"Al–Al": 2.72, "La–Al": 3.1}, "neighbours": {"La1": "12 Al (6 at 3.57 and 6 at 3.83 Å) and 6 La at 3.73 Å", "La2": "12 Al (6 at 3.35, 3 at 3.36 and 3 at 3.37 Å) and 4 La (1 at 3.48 and 3 at 3.52 Å)", "La3": "10 Al (1 at 3.10, 3 at 3.32 and 6 at 3.35 Å) and 4 La (1 at 3.48 and 3 at 3.73 Å)", "Al1": "6 Al at 2.90 Å and 6 La at 3.36 Å [icosahedron]", "Al2": "3 Al at 2.72 Å and 7 La (1 at 3.10, 3 at 3.32 and 3 at 3.57 Å)", "Al3": "6 Al at 2.72 to 2.94 Å and 6 La (4 at 3.35, 1 at 3.37 and 1 at 3.83 Å) [icosahedron]"}, "lowest_mixture_of_other_formulas": [{"formula": "LaAl2", "space_group": "Fd-3m", "share_of_atoms": 0.857, "formation_energy_eV_per_atom": -0.541, "structure_is_from": "the Materials Project"}, {"formula": "LaAl", "space_group": "Cmcm", "share_of_atoms": 0.143, "formation_energy_eV_per_atom": -0.466, "structure_is_from": "the Materials Project"}], "energy_above_that_mixture_meV_per_atom": 18}, "structure": {"cell": {"a": 5.719, "c": 35.007}, "sites": [["La", "3a", 0, 0, 0], ["La", "6c", 0, 0, 0.1842], ["La", "6c", 0, 0, 0.2837], ["Al", "3b", 0, 0, 0.5], ["Al", "6c", 0, 0, 0.3721], ["Al", "18h", 0.1618, 0.8382, 0.0995]], "relaxed_in": "r²SCAN", "before_relaxation": {"source": "a calculated one, made by putting other elements into a structure from the Materials Project or the Crystallography Open Database and relaxing it with the learned potential PET-OMat", "space_group": "R-3m", "cell": {"a": 5.74, "c": 34.827}, "sites": [["La", "3a", 0, 0, 0], ["La", "6c", 0, 0, 0.1853], ["La", "6c", 0, 0, 0.2826], ["Al", "3b", 0, 0, 0.5], ["Al", "6c", 0, 0, 0.3713], ["Al", "18h", 0.161, 0.839, 0.0995]]}}, "notes_on_the_results": {"notes": ["The magnetic order is undecided, since the lowest states are too close to rank with confidence. DFT often gives a metal weak moments that the real one lacks, so this one's may not be real."]}, "run_times": {"relaxation_and_ground_state": ["The learned potential PET-MAD, first guess at the structure, which DFT may not use (14 atoms): 14 s on 4 vCPUs (Intel Xeon).", "r²SCAN single point, 5 runs (14 atoms): from 9 s (100 k-points, light settings) to 21 s (128 k-points, spin-polarised, light settings) on 4 vCPUs (AMD EPYC), summing to 78 s.", "r²SCAN single point, 7 runs: from 9 s (14 atoms, 338 k-points) to 23 s (14 atoms, 338 k-points, spin-polarised) on 16 vCPUs (AMD EPYC), summing to 2.1 min.", "r²SCAN relaxation (14 atoms, 196 k-points, spin-polarised, 5 steps): 25 s on 16 vCPUs (AMD EPYC).", "r²SCAN single point with band energies (14 atoms, 338 k-points, bands at 94 k-points, spin-polarised): 34 s on 16 vCPUs (AMD EPYC).", "Together these used 56 vCPU-minutes."]}}